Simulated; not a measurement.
{"formula": "CsAgHfS3", "space_group": "P2_1/m", "property": "electric field gradients and quadrupole couplings", "method": {"name": "r²SCAN+rVV10", "program": "dft", "known_error": "In our tests on 74 crystals, 83 quadrupole couplings of various elements lay typically 10% from the measured ones, and within 25% four times in five, though small ones can be far off."}, "notes": ["The gradients are for atoms at rest. Vzz is the tensor's principal value of largest size. A coupling is the size of eQVzz/h, for the isotope's tabulated quadrupole moment Q (Stone, IAEA, INDC(NDS)-0833, 2021). A site's number counts its element's sites in the structure's order.", "Spin–orbit coupling is left out, which can move the gradients at and beside Hf. In our tests it moved some heavy elements' by next to nothing, and Bi's in Bi₂Se₃ by over half.", "The remaining notes are on the crystal's structure and ground state.", "r²SCAN+rVV10 puts Cu's and Ag's filled d levels too high, so such a compound's gap is typically 0.6 to 1.1 eV too narrow, and can close."], "caution": "Some of these results are doubtful; see the notes after them.", "structure": {"cell": {"a": 8.712, "b": 3.835, "c": 9.879, "beta": 112.92}, "sites": [["Cs", "2e", 0.2464, 0.25, 0.274], ["Ag", "2e", 0.0675, 0.25, 0.6082], ["Hf", "2e", 0.6839, 0.25, 0.1525], ["S", "2e", 0.1316, 0.25, 0.8766], ["S", "2e", 0.5256, 0.25, 0.8689], ["S", "2e", 0.7474, 0.25, 0.4217]], "relaxed_in": "r²SCAN+rVV10", "starting_structure": "a calculated one from the Open Quantum Materials Database"}, "values": {"sites": {"Cs": {"Vzz_1e21_V_per_m2": -7.88, "asymmetry": 0.98, "isotope": "133Cs", "quadrupole_coupling_size_MHz": 0.654, "highest_NQR_line_MHz": 0.126}, "Ag": {"Vzz_1e21_V_per_m2": -1.11, "asymmetry": 0.07}, "Hf": {"Vzz_1e21_V_per_m2": -12.5, "asymmetry": 0.72, "isotope": "177Hf", "quadrupole_coupling_size_MHz": 1015, "highest_NQR_line_MHz": 206}, "S1": {"Vzz_1e21_V_per_m2": 4.25, "asymmetry": 0.81, "Vzz_axis": "towards a neighbouring Ag", "isotope": "33S", "quadrupole_coupling_size_MHz": 7.13, "highest_NQR_line_MHz": 3.94}, "S2": {"Vzz_1e21_V_per_m2": -2.1, "asymmetry": 0.82, "Vzz_axis": "at 38° to its shortest bond (to Hf)", "isotope": "33S", "quadrupole_coupling_size_MHz": 3.52, "highest_NQR_line_MHz": 1.95}, "S3": {"Vzz_1e21_V_per_m2": 6.92, "asymmetry": 0.23, "Vzz_axis": "at 80° to its shortest bond (to Hf)", "isotope": "33S", "quadrupole_coupling_size_MHz": 11.6, "highest_NQR_line_MHz": 5.85}}}, "ground_state": {"method": "r²SCAN+rVV10", "program": "dft", "energy_above_hull_meV_per_atom": 0, "magnetic_order": "none"}, "notes_on_the_results": {"notes": ["By Löwdin's projections, S1's p orbital along the axis of Vzz holds 1.55 electrons, and the two across it 1.59 each on average; S2's p orbital along the axis of Vzz holds 1.59 electrons, and the two across it 1.56 each on average; S3's p orbital along the axis of Vzz holds 1.54 electrons, and the two across it 1.62 each on average. These counts move charge from anions to cations, so they compare only between sites with like neighbours, and to about 0.03 electron. In our tests an imbalance of under 0.2 electron followed the gradient poorly.", "Where the asymmetry is near 1, Vzz's sign and axis say little."]}, "run_times": {"this_property": ["r²SCAN+rVV10 single point with electric field gradients (12 atoms, 120 k-points): 6 s on 16 vCPUs (AMD EPYC).", "r²SCAN+rVV10 single point (12 atoms, 120 k-points): 12 s on 16 vCPUs (Intel Xeon).", "Together these used 4.8 vCPU-minutes."]}}